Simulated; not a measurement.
{"fragment": "C6H6", "formula": "C6H6", "abbreviations": {"C6H6": "benzene, C6H6"}, "face": "TiSi(210)", "about": "Part of a network of reactions for the thermal atomic layer deposition of TiSi on itself. The slab was cut from the crystal at rev-vdW-DF2's lattice (a = 6.520, b = 3.632, c = 4.994 Å), and is 8.2 Å thick, with its lowest 56% of atoms held and Si outermost. In rev-vdW-DF2 it had the lowest surface energy of 38 endings of 9 low-index faces that aren't polar, each in its smallest cell, at chemical potentials midway between those of the film's equilibria with its two neighbouring solids. In rev-vdW-DF2's tests of this slab with Cl, CO and an adatom, a finer k-mesh than the energies' moved an energy of adsorption by up to 0.005 eV (0.3%), a wider cell (where the site was the same) by 0.006 eV (0.4%), and more held layers by 0.03 eV (1.6%), where the percentages are of those energies' mean size.", "method": "Plane-wave PAW DFT. rev-vdW-DF2 made the structures and vibrations, from starts that learned potentials proposed, and r²SCAN+rVV10, optB88-vdW and RPBE are single points on those structures. optB88-vdW is close kin to rev-vdW-DF2, so their agreement shows little, and RPBE has no dispersion, so it binds large fragments too weakly. A star marks what is adsorbed. Each fragment is alone in its cell on a clean face, where a film that grows is crowded and rough. Energies are electronic, with no zero-point energy unless they say so. The slab is Ti32Si32, with its lowest 36 atoms held, in a cell of 0.97 nm² by 25 Å, with a dipole correction. Its k-mesh is 2×2 shifted for structures and 3×3 shifted for energies, which are extrapolated from a Gaussian smearing of 0.2 eV. Each energy had a search for lower electronic states. rev-vdW-DF2's also tested for a magnet, and the other methods have spin only where it found one. Free molecules and solids were relaxed in rev-vdW-DF2 too, in cells and meshes of their own, and each method has one cutoff for them and the slab. Atoms count as bonded within 1.22 times the sum of their covalent radii plus 0.1 Å, and hollows of different stacking aren't told apart. Wavenumbers are with the slab held still, so by the reduced mass the stretch of a bond to one of its atoms is too low, by up to about half where that atom is much the lighter.", "search": "The learned potential PET-MAD relaxed 112 starts, which were made by docking it at random sites. It then tried 96 changes to the lowest. Another learned potential relaxed 144 more starts. DFT relaxed 5 of the proposed structures.", "known_errors": ["Against 9 binding energies of H, O and small molecules on Ru, Rh and Ir, derived from measurements, the mean absolute error was 0.33 eV (29% of the mean size) in rev-vdW-DF2, 0.49 (43%) in r²SCAN+rVV10, 0.33 (29%) in optB88-vdW and 0.29 (25%) in RPBE. In rev-vdW-DF2, all of them were too strong. RPBE's error is mostly that of NH₃ and two alkanes, which it binds too weakly or not at all. In rev-vdW-DF2, 7 differences between them of over 0.2 eV (0.61 on average) were 25% off, and 100% had the right sign. So rev-vdW-DF2 missed our pass mark (0.2 eV and 25%, with differences under 50% off and 85% right in sign). Trends between faces are barely tested. No measured case had a halogen, a precursor or a large ligand, or was on Mo or a compound.", "A random 75 early fragments were searched again, about three times as hard and from another seed. In rev-vdW-DF2 that found a state over 0.1 eV lower (3% of a mean formation energy) in 6 of them, by at most 0.8 eV. The larger ones among them had had about 50 to 65 starts on PET-MAD, where later ones have 112."], "first_starts_that_became_something_else_on_PET-MAD": {"cyclo[CCHCHCHCHCH]* + H*": 5}, "adsorption_energy_eV": {"reaction": "C6H6(g) → C6H6*", "rev-vdW-DF2": -0.65, "r²SCAN+rVV10": -0.69, "optB88-vdW": -0.73, "RPBE": 0.22, "range": "0.95 eV, 166% of their mean size (0.08 eV without RPBE)", "signs": "differ, but only by RPBE's"}, "formation_energy_eV": {"reaction": "6 CH4(g) → C6H6* + 9 H2(g)", "rev-vdW-DF2": 5.72, "r²SCAN+rVV10": 6.58, "optB88-vdW": 5.55, "RPBE": 7.22, "range": "1.67 eV, 27% of their mean size (1.03 eV without RPBE)", "signs": "agree"}, "desorption": {"about": "Whole, by detailed balance with an ideal gas, assuming that every collision sticks with no barrier, on 15 sites a nm². It may react sooner. The adsorbate's atoms vibrate harmonically on a rigid slab, with imaginary modes and those under 50 cm⁻¹ raised to that, which understates the entropy of what is loosely bound.", "°C": [200, 300, 400], "rev-vdW-DF2_zero_point_change_on_adsorbing_eV": 0.02, "free_energy_of_adsorption_at_10_Pa_eV": {"rev-vdW-DF2": [0.48, 0.7, 0.92], "r²SCAN+rVV10": [0.44, 0.66, 0.88], "optB88-vdW": [0.4, 0.62, 0.84]}, "log10_rate_constant_per_s": {"rev-vdW-DF2": [9.1, 10.1, 10.8], "r²SCAN+rVV10": [8.6, 9.7, 10.4], "optB88-vdW": [8.2, 9.4, 10.1], "range": [0.9, 0.7, 0.7]}, "unbound_at_this_structure_or_too_weakly_bound_for_a_rate_in": ["RPBE"]}, "in_rev-vdW-DF2": {"bonded": "no bond to the slab", "bonds_to_the_slab_Å": "none, and the nearest contact is 2.83 Å", "own_bonds_Å": {"C1–C3": 1.4, "C3–C5": 1.4, "C5–C7": 1.39, "C7–C9": 1.4, "C1–C11": 1.4, "C9–C11": 1.39}, "bader_charge_e": -0.04, "bader_charges_e": {"C1": -0.11, "C3": -0.06, "C5": -0.01, "C7": -0.01, "C9": -0.01, "C11": -0.02}, "work_function_eV": {"clean": 4.59, "with_it": 4.07}, "largest_move_of_a_slab_atom_Å": 0.12, "wavenumbers_cm-1": "35 44 53 79 99 123 385 388 597 599 672 690 831 833 939 951 979 983 996 1028 1031 1141 1159 1163 1336 1344 1460 1462 1570 1577 3057 3073 3079 3086 3092 3098", "structure_Å": "C1 0.00 0.00 2.47; H2 0.52 0.92 2.19; C3 0.73 -1.18 2.65; H4 1.80 -1.20 2.47; C5 0.08 -2.34 3.11; H6 0.64 -3.26 3.24; C7 -1.28 -2.30 3.40; H8 -1.78 -3.20 3.76; C9 -2.01 -1.12 3.22; H10 -3.08 -1.10 3.44; C11 -1.38 0.02 2.75; H12 -1.94 0.95 2.60"}, "run_times": ["a search for a fragment's poses with the learned potential PET-MAD (76 atoms): 568 s on 16 vCPUs (AMD EPYC).", "relaxations with a learned potential, and not DFT (76 atoms): 14 s on one shared H100.", "rev-vdW-DF2 relaxation of a slab, 6 runs (64 to 76 atoms): 52 to 235 s each on 16 vCPUs (AMD EPYC, Intel Xeon).", "rev-vdW-DF2 single point on a slab, with a search for lower electronic states, 3 runs (64 to 76 atoms): 60 to 381 s each on 16 vCPUs (AMD EPYC, Intel Xeon).", "r²SCAN+rVV10 single point on a slab, with a search for lower electronic states, 2 runs (64 to 76 atoms): 341 to 346 s each on 16 vCPUs (Intel Xeon).", "optB88-vdW single point on a slab, with a search for lower electronic states, 2 runs (64 to 76 atoms): 37 to 72 s each on 16 vCPUs (AMD EPYC, Intel Xeon).", "RPBE single point on a slab, with a search for lower electronic states, 2 runs (64 to 76 atoms): 32 to 36 s each on 16 vCPUs (AMD EPYC, Intel Xeon).", "rev-vdW-DF2 force constants of an adsorbate by finite differences in the DFT code, 2 runs (76 atoms): 467 to 690 s each on 16 vCPUs (AMD EPYC, Intel Xeon)."]}